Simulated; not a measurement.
{"formula": "Tl4La3CeS8", "space_group": "R-3m", "property": "a calculation that gave no result", "of": {"calculation": "an absorption spectrum", "settings": {"gap": "HSE06", "wavelength": 589, "thickness": 500}}, "method": {"name": "an absorption spectrum, for the crystal as relaxed in r²SCAN+rVV10", "program": "dft"}, "notes": ["The remaining notes are on the crystal's structure and ground state.", "r²SCAN leaves the 4f electron of trivalent Ce at the Fermi level, which can make an insulator a metal. A partly filled 4f shell has several states in r²SCAN, and a calculation can end in one that is up to 0.1 eV per atom above the lowest.", "r²SCAN+rVV10 can choose the wrong magnetic order, or give one to a crystal that really has none."], "caution": "The crystal's structure or ground state is in some doubt; see the notes after the results.", "structure": {"cell": {"a": 8.481, "c": 22.089}, "sites": [["Tl", "3a", 0, 0, 0], ["Tl", "9e", 0.5, 0, 0], ["La", "9d", 0.5, 0, 0.5], ["Ce", "3b", 0, 0, 0.5], ["S", "6c", 0, 0, 0.2362], ["S", "18h", 0.1653, 0.8347, 0.5692]], "relaxed_in": "r²SCAN+rVV10", "starting_structure": "a calculated one from the Alexandria database"}, "ground_state": {"method": "r²SCAN+rVV10", "program": "dft", "energy_above_hull_meV_per_atom": 7, "magnetic_order": "ferromagnetic", "kind_of_order_is_decided_in_this_method": false}, "notes_on_the_results": {"notes": ["The electrons settled in another state when the spectrum was calculated.", "The remaining notes are on the crystal's structure and ground state.", "The magnetic order is undecided, since the lowest states are too close to rank with confidence. The spins lie 8.5 Å or more apart and hardly couple, so they would be paramagnetic at all but the lowest temperatures.", "Beside the open 4f shell of trivalent Ce, the gap in r²SCAN+rVV10 usually opens at the 4f levels, and one of this size was typically a third of HSE06's in our tests."]}, "run_times": {"this_calculation": ["r²SCAN+rVV10 single point with independent-particle optics (16 atoms, 98 k-points, 1 k-point for the optics, 74 empty bands, spin-polarised): 58 s on 16 vCPUs (Intel Xeon)."]}}